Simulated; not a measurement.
{"material": "amorphous SiO₂/largely crystalline HfO₂ with an oxide layer of 75% Dy and 25% B", "family": "dipole layers between amorphous silica and largely crystalline hafnia", "design": {"dopant": "Dy", "codopant": "B", "share": 25}, "added_cations_1e14_per_cm2": {"B": 1.81, "Dy": 5.44}, "method": "Learned potentials made this structure. NEP89 quenched the two films, and PET-MAD relaxed them, and then, with every mass set to 25 u, melted the middle of the stack at 5000 K, held it at 3200 K for 4.5 ps, cooled it to 1400 K in 9 ps and then to 100 K, and relaxed it. r²SCAN in our DFT code at 500 eV (PAW, Γ point, dipole correction) then relaxed it for up to 12 steps, towards 0.12 eV/Å. Atoms tagged 0 stayed where the potentials put them, and those tagged 2 moved as one body. The undoped stacks' and crystalline oxides' values were calculated beforehand in our DFT code, with the same PAW files. A threshold shift is the vacuum step of a blank, which is the same stack with a layer of HfO₂, less this stack's. The learned potential is poor for open 4f shells, so it melted Y in place of Dy, and only the DFT relaxation tells the two apart. There Dy is trivalent, with its 4f electrons held in the core, so their levels are left out of the gap.", "check_against_measurements": "This method missed its check: for six elements, differences between mean shifts were 0.32 V off, where 0.25 was allowed and predicting no change gives 0.44. That supports a large change's direction, and not its size. The other quantities are unchecked. No measured shift was compared for B. Measured with Dy alone, in other stacks: about −0.25 V from a 1 nm cap, of which an unknown share reached the interface (Van Elshocht et al., Journal of Vacuum Science and Technology B 27, 209, 2009).", "limits": "There is no silicon channel, gate metal or fixed charge, and the layer was put at the interface by hand. The potentials have no explicit long-range electrostatics. PET-MAD's energies favour large dipoles more than r²SCAN's do, so it probably exaggerates differences between layers. The slab's free faces can set its gap. The melt's height is fixed by an assumed volume for each oxide, which the added thickness mostly repeats.", "note": "This is one small glass. Its step scatters from glass to glass by 0.6 to 1.2 V, depending on the layer, so only the mean of many is a prediction. A state's shares are as our DFT code divides it among the atoms, and another division would give other shares.", "caution": "Some of these results are doubtful; see the notes after them.", "zero_of_the_shifts": "The blank only adds HfO₂ to HfO₂, which should shift nothing, yet its vacuum step lies 0.26 ± 0.05 V from that of the stack with no layer, for an unknown cause. So the zero of these shifts is unsure by about that much, and those from the blank were mostly more negative than the measured ones. This layer's mean shift is negative from the blank and positive from the stack with no layer, so the calculation doesn't show which way it moves a threshold.", "threshold_shift_of_all_cells_V": {"mean": -0.259, "standard_error": 0.069, "cells": 128, "mean_from_the_stack_with_no_layer": 0.006}, "r2SCAN": {"vacuum_step_hafnia_less_silica_eV": -0.168, "slab_gap_eV": 4.124, "highest_filled_state_shares": {"O": 0.95, "Si": 0.0, "Hf": 0.02, "Dy": 0.03, "B": 0.0}, "lowest_empty_state_shares": {"O": 0.69, "Si": 0.2, "Hf": 0.08, "Dy": 0.03, "B": 0.0}, "threshold_shift_V": -1.003, "largest_force_left_eV_per_angstrom": 0.1, "dopants": {"B": {"effective_coordination_number": 2.98, "oxygen_bond_angstrom": 1.368, "share_of_its_oxygens_on_Si": 0.0, "share_of_its_oxygens_on_Hf": 0.83}, "Dy": {"effective_coordination_number": 5.19, "oxygen_bond_angstrom": 2.249, "share_of_its_oxygens_on_Si": 0.13, "share_of_its_oxygens_on_Hf": 0.83}}, "Si_O_Si_bridges": 47, "oxygens_on_one_Si": 2, "O_O_bonds": 0}, "structure_from_the_learned_potentials": {"cell_angstrom": [10.5, 10.5, 29.0], "elements": "O O O O O Si Si O O O O O O O Si O O Si O O O Si Si Si Si O O Si O O O Si O Si O O O O O O O Si O O O Si O Si O O Si Si O O Si O Si O O Si Si O O O Si O Si O O Si O Si Hf Hf Hf Hf Hf O O O O Hf O O Hf O Hf Hf Hf O O O O Hf O Hf O O O O O O O O O O O O O O O Hf Hf O Hf O Hf O O O Hf O Hf O O O O Hf O Hf O Hf Hf Hf O O O O O O O O O Hf O Dy Dy O O O Dy O Dy O O Dy Dy O O O O B O B", "tags": "11101111001111100001111010001011000001101101100001000001001011000110000121212121212221212211122211122221221121121221221211112211111121221221221111111111111111111111", "positions_angstrom": [[5.784, 4.022, 15.478], [2.281, 7.57, 10.313], [2.169, 4.632, 10.002], [6.349, 4.383, 5.714], [6.982, 8.979, 9.251], [3.07, 7.255, 11.69], [1.884, 4.551, 11.595], [4.625, 6.973, 11.356], [3.03, 7.819, 6.066], [0.044, 4.913, 8.444], [10.43, 0.182, 10.023], [5.559, 2.603, 12.198], [8.331, 10.055, 11.532], [6.281, 5.071, 11.473], [3.749, 9.986, 11.79], [4.617, 9.996, 6.235], [5.6, 1.878, 5.72], [1.66, 4.864, 8.501], [2.139, 3.711, 7.468], [2.274, 5.977, 12.316], [7.292, 7.566, 11.423], [6.657, 3.527, 11.362], [2.476, 8.872, 9.369], [7.954, 4.515, 5.978], [6.109, 6.556, 10.883], [3.749, 8.804, 8.415], [10.024, 2.492, 7.4], [2.183, 3.877, 5.848], [6.577, 2.941, 9.849], [4.959, 3.397, 7.794], [3.074, 8.652, 12.594], [9.615, 3.096, 11.441], [3.728, 3.622, 5.418], [8.817, 10.15, 6.114], [9.662, 0.844, 5.383], [1.021, 2.878, 5.252], [1.15, 9.013, 8.413], [3.437, 0.969, 12.474], [6.3, 6.491, 9.27], [2.187, 6.271, 7.906], [0.326, 4.122, 11.839], [3.984, 2.308, 11.706], [5.723, 0.973, 8.193], [9.401, 8.411, 9.821], [2.878, 10.055, 10.406], [6.803, 7.678, 8.265], [1.872, 5.429, 5.439], [10.202, 9.527, 8.897], [5.679, 7.827, 7.096], [3.328, 9.581, 15.47], [5.149, 3.364, 6.166], [10.038, 2.383, 5.772], [9.385, 9.998, 7.616], [8.171, 4.303, 7.594], [5.798, 0.552, 6.611], [4.127, 2.174, 10.079], [9.48, 3.697, 8.342], [8.848, 3.365, 5.232], [9.966, 1.649, 12.044], [4.233, 8.568, 6.901], [7.97, 8.761, 10.54], [9.354, 3.123, 9.842], [7.244, 10.468, 6.231], [8.555, 5.945, 5.462], [9.135, 7.288, 6.181], [2.961, 3.47, 12.141], [5.328, 2.346, 8.972], [8.223, 7.359, 7.54], [0.26, 7.228, 6.359], [1.817, 6.752, 6.394], [8.934, 8.699, 5.38], [9.993, 0.09, 11.604], [0.933, 1.387, 23.332], [3.142, 4.782, 19.402], [3.528, 3.138, 22.247], [5.189, 8.824, 19.663], [8.776, 6.638, 22.224], [3.652, 10.344, 20.067], [2.411, 4.886, 21.951], [4.217, 8.436, 17.938], [7.656, 4.888, 21.939], [4.852, 8.421, 15.982], [4.899, 3.142, 23.72], [7.341, 10.132, 23.757], [6.193, 1.386, 23.343], [6.386, 7.315, 19.579], [3.529, 6.639, 22.244], [4.14, 5.031, 16.216], [8.774, 10.137, 22.223], [2.085, 3.135, 23.768], [3.574, 2.958, 20.182], [8.833, 6.699, 20.106], [0.216, 1.624, 17.939], [6.193, 4.887, 23.34], [10.143, 3.137, 23.699], [0.937, 4.885, 23.334], [5.184, 0.736, 17.268], [1.179, 3.996, 19.221], [5.623, 1.676, 14.785], [4.938, 1.394, 21.762], [4.938, 8.388, 21.76], [7.342, 6.638, 23.755], [2.084, 6.638, 23.76], [1.256, 0.912, 15.379], [7.657, 8.387, 21.936], [10.185, 1.391, 21.742], [2.936, 1.721, 18.001], [8.96, 3.065, 20.085], [10.186, 8.391, 21.744], [9.875, 9.502, 15.849], [1.156, 9.38, 19.076], [6.195, 8.385, 23.339], [6.909, 0.192, 16.329], [7.341, 3.139, 23.757], [0.937, 8.388, 23.331], [3.477, 6.634, 20.041], [3.526, 10.141, 22.243], [4.897, 10.141, 23.715], [3.035, 3.497, 15.63], [2.082, 10.138, 23.764], [9.842, 1.244, 16.096], [6.721, 8.754, 17.124], [4.71, 1.476, 19.189], [8.208, 0.721, 14.809], [10.144, 6.639, 23.698], [4.897, 6.639, 23.72], [4.717, 4.227, 18.101], [10.09, 8.356, 19.683], [6.282, 0.026, 19.642], [9.916, 4.939, 19.642], [6.492, 2.583, 19.059], [7.509, 7.083, 18.058], [8.774, 3.138, 22.224], [8.04, 1.268, 19.478], [2.41, 1.39, 21.949], [10.186, 4.886, 21.746], [6.219, 6.01, 17.01], [2.412, 8.391, 21.95], [4.936, 4.892, 21.761], [8.99, 10.08, 20.136], [10.141, 10.143, 23.697], [7.657, 1.387, 21.945], [2.574, 5.454, 17.517], [6.725, 4.058, 17.61], [6.057, 9.518, 14.764], [2.22, 7.618, 18.147], [1.29, 9.395, 14.585], [8.374, 0.646, 17.64], [8.413, 5.057, 18.156], [0.298, 9.708, 12.624], [1.276, 3.42, 16.996], [8.113, 3.365, 12.051], [1.479, 1.055, 19.518], [0.89, 7.83, 16.354], [0.694, 6.61, 19.368], [3.48, 1.264, 15.868], [6.705, 0.357, 13.206], [10.071, 3.148, 15.832], [7.166, 2.488, 16.377], [4.056, 6.774, 15.305], [9.382, 8.045, 17.709], [10.199, 8.459, 16.63], [5.332, 9.918, 11.751], [6.193, 2.729, 15.429]]}, "structure_after_r2SCAN": {"cell_angstrom": [10.5, 10.5, 29.0], "elements": "O O O O O Si Si O O O O O O O Si O O Si O O O Si Si Si Si O O Si O O O Si O Si O O O O O O O Si O O O Si O Si O O Si Si O O Si O Si O O Si Si O O O Si O Si O O Si O Si Hf Hf Hf Hf Hf O O O O Hf O O Hf O Hf Hf Hf O O O O Hf O Hf O O O O O O O O O O O O O O O Hf Hf O Hf O Hf O O O Hf O Hf O O O O Hf O Hf O Hf Hf Hf O O O O O O O O O Hf O Dy Dy O O O Dy O Dy O O Dy Dy O O O O B O B", "tags": "11101111001111100001111010001011000001101101100001000001001011000110000121212121212221212211122211122221221121121221221211112211111121221221221111111111111111111111", "positions_angstrom": [[5.726, 3.988, 15.242], [2.316, 7.554, 10.286], [2.169, 4.627, 9.995], [6.349, 4.383, 5.714], [6.994, 8.988, 9.223], [3.086, 7.243, 11.674], [1.867, 4.553, 11.587], [4.637, 6.935, 11.36], [3.03, 7.819, 6.066], [0.044, 4.913, 8.444], [10.399, 0.221, 9.969], [5.534, 2.633, 12.151], [8.32, 10.087, 11.462], [6.344, 5.08, 11.455], [3.73, 9.988, 11.712], [4.617, 9.996, 6.235], [5.6, 1.878, 5.72], [1.66, 4.864, 8.501], [2.139, 3.711, 7.468], [2.263, 5.979, 12.288], [7.298, 7.584, 11.404], [6.665, 3.527, 11.344], [2.468, 8.869, 9.36], [7.954, 4.515, 5.978], [6.124, 6.56, 10.88], [3.749, 8.804, 8.415], [10.024, 2.492, 7.4], [2.183, 3.877, 5.848], [6.579, 2.936, 9.832], [4.959, 3.397, 7.794], [3.082, 8.659, 12.534], [9.615, 3.09, 11.441], [3.728, 3.622, 5.418], [8.817, 10.15, 6.114], [9.662, 0.844, 5.383], [1.021, 2.878, 5.252], [1.15, 9.013, 8.413], [3.461, 0.956, 12.445], [6.298, 6.496, 9.264], [2.187, 6.271, 7.906], [0.307, 4.14, 11.829], [3.969, 2.313, 11.679], [5.723, 0.973, 8.193], [9.409, 8.406, 9.814], [2.796, 10.083, 10.376], [6.803, 7.678, 8.265], [1.872, 5.429, 5.439], [10.202, 9.527, 8.897], [5.679, 7.827, 7.096], [3.293, 9.5, 15.314], [5.149, 3.364, 6.166], [10.038, 2.383, 5.772], [9.385, 9.998, 7.616], [8.171, 4.303, 7.594], [5.798, 0.552, 6.611], [4.108, 2.175, 10.052], [9.48, 3.697, 8.342], [8.848, 3.365, 5.232], [10.004, 1.647, 12.023], [4.233, 8.568, 6.901], [7.975, 8.771, 10.515], [9.351, 3.127, 9.839], [7.244, 10.468, 6.231], [8.555, 5.945, 5.462], [9.135, 7.288, 6.181], [2.934, 3.456, 12.116], [5.325, 2.344, 8.971], [8.223, 7.359, 7.54], [0.26, 7.228, 6.359], [1.817, 6.752, 6.394], [8.934, 8.699, 5.38], [9.983, 0.102, 11.55], [0.881, 1.376, 23.073], [3.075, 4.772, 19.156], [3.475, 3.127, 21.988], [5.13, 8.8, 19.417], [8.724, 6.626, 21.965], [3.584, 10.32, 19.806], [2.359, 4.875, 21.693], [4.18, 8.358, 17.687], [7.604, 4.877, 21.68], [4.823, 8.32, 15.751], [4.846, 3.131, 23.462], [7.288, 10.121, 23.498], [6.14, 1.375, 23.084], [6.342, 7.31, 19.336], [3.476, 6.628, 21.986], [4.063, 4.986, 15.967], [8.722, 10.126, 21.964], [2.033, 3.124, 23.51], [3.508, 2.946, 19.927], [8.776, 6.689, 19.838], [0.114, 1.59, 17.743], [6.141, 4.876, 23.082], [10.09, 3.126, 23.44], [0.885, 4.874, 23.075], [5.121, 0.703, 17.078], [1.11, 3.985, 18.963], [5.553, 1.631, 14.608], [4.886, 1.383, 21.503], [4.886, 8.377, 21.502], [7.289, 6.627, 23.496], [2.031, 6.627, 23.502], [1.228, 0.826, 15.228], [7.605, 8.376, 21.678], [10.133, 1.38, 21.484], [2.842, 1.694, 17.767], [8.9, 3.06, 19.834], [10.133, 8.38, 21.485], [9.809, 9.452, 15.6], [1.096, 9.354, 18.793], [6.142, 8.374, 23.08], [6.834, 0.148, 16.136], [7.289, 3.128, 23.498], [0.885, 8.378, 23.073], [3.423, 6.628, 19.777], [3.474, 10.13, 21.985], [4.845, 10.13, 23.457], [2.992, 3.43, 15.398], [2.03, 10.127, 23.506], [9.792, 1.183, 15.891], [6.674, 8.709, 16.876], [4.651, 1.463, 18.977], [8.135, 0.7, 14.614], [10.092, 6.628, 23.44], [4.845, 6.628, 23.462], [4.644, 4.205, 17.86], [10.038, 8.338, 19.433], [6.23, 0.004, 19.418], [9.854, 4.918, 19.393], [6.432, 2.569, 18.83], [7.455, 7.044, 17.82], [8.722, 3.127, 21.965], [7.99, 1.252, 19.245], [2.357, 1.379, 21.69], [10.133, 4.875, 21.487], [6.131, 5.999, 16.773], [2.36, 8.38, 21.692], [4.883, 4.881, 21.502], [8.955, 10.069, 19.878], [10.089, 10.132, 23.439], [7.604, 1.376, 21.687], [2.512, 5.425, 17.262], [6.648, 4.036, 17.39], [5.98, 9.484, 14.535], [2.158, 7.587, 17.891], [1.276, 9.315, 14.437], [8.296, 0.598, 17.412], [8.336, 5.025, 17.909], [0.291, 9.647, 12.489], [1.244, 3.336, 16.778], [8.107, 3.317, 12.041], [1.415, 1.0, 19.302], [0.815, 7.774, 16.113], [0.646, 6.599, 19.137], [3.433, 1.195, 15.678], [6.649, 0.352, 13.054], [10.051, 3.067, 15.569], [7.099, 2.459, 16.174], [3.995, 6.71, 15.001], [9.315, 8.006, 17.46], [10.123, 8.406, 16.384], [5.298, 9.909, 11.557], [6.132, 2.696, 15.226]]}, "notes_on_the_results": {"known_limit": "Where our DFT code holds a lanthanide's 4f shell in the core, it uses pslibrary's PAW files with an added f projector. That projector was set by agreement with VASP, so a repeat in VASP isn't wholly independent. "}, "run_times": ["melt and quench of 2 cells with the learned potential PET-MAD, 64 runs (164 atoms): 3,274 to 5,510 s each on 4 vCPUs (AMD EPYC).", "r²SCAN relaxation in our DFT code, 128 runs (164 atoms): 138 to 979 s each on 16 vCPUs (AMD EPYC, Intel Xeon).", "HSE06 single point in our DFT code, 4 runs (164 atoms): 504 to 807 s each on 16 vCPUs (AMD EPYC)."]}